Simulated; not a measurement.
{"material": "amorphous Si₇₆La₂₄ oxynitride with 48% N", "family": "silicate glasses and oxynitrides", "design": {"base": "Si", "second": "La", "second_percent": 24, "third": null, "third_percent": 0, "fourth": null, "fourth_percent": 0, "nitrogen": 48}, "nominal_atomic_percent": {"La": 9.54, "N": 28.92, "O": 31.33, "Si": 30.21}, "method": "One cell of this glass, which learned potentials quenched from the melt and DFT then relaxed. One cell's values scatter about the glass's. Springs kept the hot anions from pairing. So fast a quench leaves more disorder than a real glass has, and the composition may really crystallise or unmix. VASP then calculated the cells in r²SCAN+rVV10 at one k-point, without spin. A cell counts as relaxed if no force is over 0.15 eV/Å. A learned potential proposes how the ions follow a strain or a field, and directions in which it slides are pinned. That can leave one cell's modulus a fifth too high. The moduli are Voigt's averages, an upper bound. Neighbours are counted within 1.32 times the cation's usual distance to its three nearest anions, and their means are over the cations. The mean bond length averages each kind of bond's median. The formation energy is from the elements' crystals and molecules, whose runs had their own cutoff and k-meshes, with no correction. The electrons' responses are plain r²SCAN's. The spectrum is of independent electrons on a finer mesh, with the empty bands raised by HSE06's shift. Tauc's line is fitted where α is 30,000 to 200,000 per cm, and no gap is given where it ends well below the cells' lowest transitions. The index is at 633 nm, from ε∞ in a finite field, with that spectrum's dispersion.", "check_against_measurements": {"summary": "Against measurements on dense films and bulk glasses of oxides and oxynitrides, this method's mean error, and its root-mean-square error in a change, were: density 1% low and 5% (45 cases); Young's modulus 18% low and 21% (29 cases); index 1% high and 3% (34 cases); dielectric constant κ 3% low and 37% (76 cases); Tauc gap 13% low and 23% (31 cases, and 1 with no value). Over amorphous materials of all sorts, they were 1% high and 2% for 50 bond lengths, and 1% high and 13% for 53 coordination numbers. No formation energy or thermal conductivity was compared.", "properties": {"density": {"bar": "met", "least_change_taken_as_resolved": "12%"}, "Young's modulus": {"bar": "missed, with an error in a change of 21% (23% among films), against a bar of 11% and 64% for predicting no change", "least_change_taken_as_resolved": "26%"}, "refractive index": {"bar": "missed, with an error in a change of 4.1% among films, against a bar of 3.5% and 19% for predicting no change", "least_change_taken_as_resolved": "7%"}, "dielectric constant κ": {"bar": "missed, with an error in a change of 37% (45% among films), against a bar of 15% and 90% for predicting no change", "least_change_taken_as_resolved": "57%"}, "Tauc gap": {"bar": "missed, with an error in a change of 23%, against a bar of 9% and 39% for predicting no change", "least_change_taken_as_resolved": "26%"}, "mean bond length": {"bar": "missed, with an error in a change of 2.7% among films, against a bar of 2% and 22% for predicting no change", "least_change_taken_as_resolved": "4%"}, "mean coordination number": {"bar": "missed, with an error in a change of 13% (15% among films), against a bar of 10% and 69% for predicting no change", "least_change_taken_as_resolved": "17%"}}}, "atoms_in_the_cell": {"La": 9, "N": 29, "O": 32, "Si": 31}, "density_g_per_cm3": 3.753, "youngs_modulus_gpa": 112.444, "mean_coordination": 4.65, "mean_bond_length_angstrom": 1.983, "formation_energy_ev_per_atom": -2.197, "static_dielectric_constant": 11.034, "refractive_index": 1.89, "tauc_gap_ev": 4.556, "bulk_modulus_gpa": 96.296, "shear_modulus_gpa": 43.069, "electronic_dielectric_constant": 3.481, "hse06_gap_between_levels_at_gamma_ev": 3.92, "failures": [], "structure_from_the_learned_potential": {"cubic_cell_side_angstrom": 11.04, "positions_angstrom": {"La": [[6.691, 9.797, 0.989], [3.098, 8.745, 0.829], [10.56, 0.621, 2.862], [9.273, 4.384, 8.269], [6.432, 9.854, 6.174], [3.112, 10.952, 7.986], [6.555, 2.584, 6.471], [1.445, 8.937, 4.62], [7.378, 5.375, 1.356]], "N": [[7.828, 3.015, 0.663], [4.575, 8.918, 7.632], [1.555, 10.207, 2.812], [6.5, 0.93, 4.55], [8.179, 8.018, 10.884], [8.075, 5.345, 3.986], [1.023, 3.469, 0.299], [5.654, 1.219, 11.018], [10.318, 2.363, 9.158], [4.358, 8.501, 5.033], [4.532, 6.171, 6.915], [3.494, 1.72, 9.473], [3.221, 7.181, 2.887], [6.017, 2.411, 2.576], [10.475, 10.411, 9.088], [2.007, 9.421, 9.612], [8.07, 0.592, 2.001], [10.589, 7.52, 3.921], [3.984, 3.387, 7.222], [4.191, 4.628, 9.374], [6.354, 7.202, 8.737], [2.233, 7.679, 6.944], [6.135, 0.417, 7.851], [3.206, 0.029, 0.822], [0.366, 7.7, 8.946], [2.329, 4.306, 2.822], [8.065, 0.791, 9.988], [10.713, 4.612, 3.755], [10.241, 1.268, 0.592]], "O": [[9.817, 8.855, 6.929], [1.716, 5.764, 5.064], [0.975, 6.344, 1.935], [1.647, 1.777, 2.456], [3.878, 0.679, 3.364], [8.684, 2.612, 3.748], [3.109, 1.047, 6.079], [6.956, 4.778, 7.421], [5.103, 8.962, 2.39], [3.131, 5.574, 0.657], [3.458, 7.281, 9.381], [9.611, 6.519, 1.598], [8.885, 6.902, 8.348], [8.061, 5.412, 10.103], [10.884, 8.74, 0.313], [9.889, 10.051, 4.416], [2.02, 5.161, 7.67], [7.904, 8.224, 4.25], [9.294, 0.513, 7.35], [5.456, 4.067, 0.554], [6.891, 7.016, 6.064], [9.092, 9.015, 2.128], [4.524, 2.804, 4.804], [10.827, 6.276, 6.835], [9.096, 3.721, 6.032], [6.067, 2.726, 8.939], [3.527, 2.621, 1.001], [5.512, 6.507, 0.227], [5.088, 9.181, 10.346], [0.843, 10.468, 6.632], [1.827, 3.218, 5.283], [5.905, 6.727, 3.546]], "Si": [[4.403, 2.984, 8.884], [11.024, 2.413, 10.703], [7.439, 1.609, 3.211], [1.351, 4.363, 4.22], [2.068, 3.126, 1.547], [3.885, 1.321, 0.03], [7.795, 6.948, 9.647], [6.226, 6.199, 7.319], [3.972, 7.789, 6.497], [4.54, 5.274, 10.929], [6.459, 1.111, 9.372], [4.639, 7.825, 3.489], [10.235, 7.522, 7.749], [3.246, 2.599, 5.85], [9.523, 0.821, 9.031], [6.194, 2.632, 0.888], [9.4, 8.676, 3.753], [2.087, 7.97, 8.696], [2.528, 5.875, 2.148], [10.69, 6.215, 2.878], [9.136, 4.119, 4.447], [4.953, 8.154, 9.117], [2.603, 0.376, 2.363], [1.412, 6.19, 6.583], [8.557, 1.49, 0.567], [0.328, 9.219, 9.86], [5.087, 1.633, 3.771], [7.257, 6.699, 4.482], [10.458, 10.345, 7.321], [9.501, 8.038, 0.871], [3.653, 5.0, 7.803]]}}, "structure_relaxed_by_dft": {"cubic_cell_side_angstrom": 11.038, "positions_angstrom": {"La": [[6.694, 9.806, 0.986], [3.095, 8.73, 0.811], [10.557, 0.644, 2.905], [9.257, 4.384, 8.28], [6.416, 9.856, 6.159], [3.071, 10.954, 7.985], [6.569, 2.591, 6.466], [1.455, 8.898, 4.598], [7.377, 5.353, 1.361]], "N": [[7.826, 3.008, 0.668], [4.559, 8.923, 7.635], [1.546, 10.214, 2.829], [6.496, 0.943, 4.554], [8.172, 8.04, 10.872], [8.076, 5.351, 3.983], [1.046, 3.475, 0.296], [5.661, 1.206, 11.014], [10.316, 2.363, 9.172], [4.342, 8.496, 5.029], [4.527, 6.172, 6.913], [3.51, 1.703, 9.471], [3.212, 7.199, 2.869], [6.017, 2.412, 2.572], [10.479, 10.411, 9.075], [2.005, 9.396, 9.626], [8.085, 0.597, 2.017], [10.57, 7.511, 3.911], [3.974, 3.386, 7.224], [4.196, 4.627, 9.371], [6.339, 7.196, 8.74], [2.225, 7.679, 6.945], [6.162, 0.416, 7.839], [3.197, 0.024, 0.828], [0.35, 7.699, 8.931], [2.348, 4.305, 2.825], [8.072, 0.791, 9.991], [10.713, 4.601, 3.757], [10.252, 1.287, 0.617]], "O": [[9.81, 8.857, 6.918], [1.728, 5.763, 5.059], [0.974, 6.327, 1.937], [1.657, 1.783, 2.464], [3.883, 0.677, 3.371], [8.677, 2.624, 3.757], [3.147, 1.04, 6.075], [6.944, 4.776, 7.423], [5.116, 8.969, 2.395], [3.143, 5.585, 0.655], [3.461, 7.277, 9.389], [9.606, 6.51, 1.584], [8.859, 6.909, 8.331], [8.077, 5.424, 10.105], [10.877, 8.731, 0.317], [9.879, 10.054, 4.416], [2.014, 5.166, 7.67], [7.893, 8.231, 4.251], [9.314, 0.527, 7.33], [5.456, 4.058, 0.542], [6.889, 7.02, 6.066], [9.072, 9.007, 2.124], [4.522, 2.826, 4.795], [10.817, 6.274, 6.816], [9.087, 3.719, 6.042], [6.072, 2.715, 8.933], [3.537, 2.612, 0.996], [5.533, 6.5, 0.239], [5.091, 9.182, 10.349], [0.86, 10.448, 6.625], [1.83, 3.208, 5.284], [5.898, 6.725, 3.548]], "Si": [[4.403, 2.981, 8.883], [11.02, 2.432, 10.716], [7.438, 1.616, 3.213], [1.36, 4.359, 4.217], [2.083, 3.128, 1.55], [3.888, 1.305, 0.032], [7.783, 6.958, 9.646], [6.215, 6.201, 7.32], [3.962, 7.793, 6.499], [4.548, 5.275, 10.922], [6.465, 1.104, 9.372], [4.634, 7.827, 3.486], [10.218, 7.514, 7.736], [3.256, 2.6, 5.852], [9.528, 0.821, 9.026], [6.191, 2.624, 0.883], [9.392, 8.676, 3.747], [2.078, 7.955, 8.701], [2.533, 5.874, 2.146], [10.682, 6.204, 2.876], [9.136, 4.129, 4.457], [4.948, 8.159, 9.113], [2.606, 0.375, 2.371], [1.408, 6.193, 6.576], [8.568, 1.49, 0.581], [0.321, 9.209, 9.858], [5.084, 1.647, 3.771], [7.252, 6.702, 4.485], [10.463, 10.343, 7.309], [9.489, 8.032, 0.866], [3.649, 5.003, 7.803]]}}, "run_times": ["melt and quench on the learned potential PET-MAD-S 1.6 (with VASP's single points, to correct its pressure), 6 runs (98 to 103 atoms): 7,212 to 9,816 s each on 4 vCPUs (AMD EPYC).", "r²SCAN+rVV10 relaxation in VASP, 6 runs (98 to 103 atoms): 271 to 1,321 s each on 16 vCPUs (AMD EPYC, Intel Xeon).", "r²SCAN response to a field in VASP, 4 runs (98 to 103 atoms): 1,676 to 3,216 s each on 16 vCPUs (AMD EPYC, Intel Xeon).", "r²SCAN+rVV10 force constants in VASP, 4 runs (98 to 103 atoms): 566 to 1,029 s each on 16 vCPUs (AMD EPYC).", "r²SCAN+rVV10 elastic constants in VASP, 6 runs (98 to 103 atoms): 968 to 1,828 s each on 16 vCPUs (AMD EPYC, Intel Xeon).", "HSE06 levels in VASP, 4 runs (98 to 103 atoms): 188 to 272 s each on 16 vCPUs (AMD EPYC, Intel Xeon).", "r²SCAN optical spectrum in VASP, 4 runs (98 to 103 atoms): 572 to 722 s each on 16 vCPUs (AMD EPYC, Intel Xeon)."]}